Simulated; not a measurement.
{"formula": "LaNi2Rh3", "space_group": "P6/mmm", "property": "optical response and colour of a metal", "method": {"name": "r²SCAN", "program": "dft", "known_error": "In our tests on 21 metals, its reflectance near 633 nm missed the measured one by 4 percentage points in the median, but by 19 to 28 in copper, TiN and AuAl₂, and in an earlier test by 38 in VN."}, "notes": ["The spectrum is that of independent particles, without local fields or spin–orbit coupling. The free electrons' damping isn't calculated, but taken as 0.1 eV. The transitions between bands are smeared by 0.1 eV, and their lifetimes, which would smooth peaks and dips, are left out.", "A reflectance is a flat surface's at normal incidence, and the colour is that of its mirror reflection in daylight. They and ε are means over polarisations. The film is free-standing and has that mean ε, and the sunlight is AM1.5G. The sphere is far smaller than the wavelength, and a value for a range is a mean over photon energy.", "r²SCAN misplaces the f levels of La, so the transitions from or to them are unreliable.", "The lowest plasmon is taken as the first energy at which ε₁ rises through zero with an ε₂ under 2, or under 5 if that zero is sharp. The strongest peak of energy loss can lie far higher. Over 8 eV ε₁ often grazes zero, so the plasmon can be many eV wide, and another zero could have counted. Its energy hasn't been tested against measurement."], "structure": {"cell": {"a": 5.257, "c": 4.008}, "sites": [["La", "1a", 0, 0, 0], ["Ni", "2c", "1/3", "2/3", 0], ["Rh", "3g", 0.5, 0, 0.5]], "relaxed_in": "r²SCAN", "starting_structure": "a calculated one from the Materials Project"}, "values": {"unscreened_plasma_energy_of_free_electrons_eV": 4.73, "least_unscreened_plasma_energy_over_polarisations_eV": 4.47, "polarisation_of_plasmon_and_onset": "none, as they are those of the mean ε", "lowest_plasmon_eV": 9.8, "interband_onset_eV": null, "reflectance_percent": {"450 nm": 61, "550 nm": 68, "633 nm": 68, "650 nm": 69}, "permittivity_at_633_nm": {"ε1": -13, "ε2": 27}, "interband_ε2": {"0.5 eV": 105, "0.75 eV": 59, "1 eV": 47, "1.25 eV": 46, "1.5 eV": 36, "2 eV": 26, "3 eV": 13, "5 eV": 6.6}, "plasmonic_quality_−ε1/ε2_at_633_nm": 0.47, "colour_CIELAB": {"L*": 86, "a*": -2, "b*": 4, "C*": 5}, "sunlight_absorbed_by_an_opaque_piece_percent": 31, "daylight_through_a_10_nm_film_percent": 17, "width_of_hyperbolic_range_eV": 0.0, "absorption_of_a_small_sphere_in_water_um2_per_um3": {"400 to 700 nm": 13, "700 to 1350 nm": 3.3}, "mean_interband_ε2_from_800_to_2500_nm": 54}, "ground_state": {"method": "r²SCAN", "program": "dft", "energy_above_hull_meV_per_atom": 6, "magnetic_order": "none"}, "notes_on_the_results": {"notes": ["The free electrons' plasma energy is 4.73 eV (4.9 across c and 4.5 along c). With the transitions between bands, the lowest plasmon lies at 9.80 eV, where the mean ε₁ rises through zero and ε₂, with the free electrons' part, is 1.0.", "The mean ε₂ of the transitions between bands is already over 1 at 0.3 eV, the lowest energy that is looked at, so no onset is given. A clear window, in which it stays under 1 just above the plasmon, is looked for only where the plasmon lies under 5 eV.", "At 633 nm, depending on the polarisation, it reflects 67% across c and 70% along c, a contrast of 3 points.", "The absorption of a small sphere of it in water has no strong, clear peak between 0.5 and 5 eV, but rises to 81 μm² per μm³ by 5 eV. The sphere's plasmon needs ε₁ near −3.5 and a small ε₂."]}, "run_times": {"this_property": ["r²SCAN single point with independent-particle optics (6 atoms, 704 k-points, 67 empty bands): 11 min on 4 vCPUs (AMD EPYC)."]}}